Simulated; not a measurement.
{"formula": "FrLuZnTe3", "space_group": "Cmcm", "property": "orbital make-up of the electronic states", "method": {"name": "r²SCAN+rVV10, with Löwdin's projections of the states", "program": "our DFT code", "known_error": "In our tests on 61 crystals, our DFT code and VASP agreed within 0.05 eV on a centre and 1 point on a share nine times in ten, but another choice of orbitals often changes a share by 10 to 60% of itself, and typically moves a centre by 0.1 eV, or by 0.3 for an early metal's d and 0.7 for a metal's p."}, "notes": ["Our DFT code projects the states on free atoms' orbitals, made orthogonal by Löwdin's method, and our own script averages over energy, so counts and shares are approximate.", "A shell's centre is the mean energy of the middle 80% of its filled states, over all its element's atoms, and its marks are the means around their 10% and 90% points. Its count includes its share of the bonds, so a formally empty shell has one too.", "In our tests against measurement (in arXiv:1505.05245 and arXiv:2007.11150), r²SCAN put the d states of Zn and Cd 1.6 to 3.2 eV too high.", "Energies are from the valence-band top, and states are counted down to −12 eV, or −17 for Lu 5d, Zn 3d, Te 5s and Te 5p. A shell may have gaps between its marks, so its centre is a mean and needn't be a level. Weight in a distant band can pull a mark far out, and the centre too.", "The shares of the highest filled and the lowest empty state are means over any states that are degenerate with them. Those within 0.3 eV can differ, since a flatter band nearby can outweigh that state.", "The rest of the states lies in shells that aren't named, such as most elements' outer s, or in no orbital, as between the atoms. At the lowest empty state it is so large that the named shells are a poor description. Most metals' empty p shells aren't projected on, so their neighbours' counts and shares take in part of that weight.", "The d shell of Lu is wide enough to take in part of the neighbours' states, so its weight in the filled states can be too high.", "r²SCAN puts Lu's filled 4f levels too high, so their centre is too shallow.", "These states are calculated without spin–orbit coupling, which would split Lu 4f and Te 5p.", "The remaining notes are on the crystal's structure and ground state.", "Nearly all the compounds of Fr from which the hull is built are copies of like elements' compounds, so a missing competing phase is likelier than usual.", "The gap in r²SCAN+rVV10 is typically 20 to 30% too narrow, by our tests.", "With spin–orbit coupling a gap in r²SCAN+rVV10 is usually too narrow, so it needn't be nearer the real one than the gap without."], "values": {"filled_shells": {"Lu 5d": {"electrons_per_atom": 2.0, "centre_eV": null, "lower_mark_eV": null, "upper_mark_eV": -1.3}, "Lu 4f": {"electrons_per_atom": 14.0, "centre_eV": -5.11, "lower_mark_eV": -5.1, "upper_mark_eV": -5.1}, "Zn 3d": {"electrons_per_atom": 10.0, "centre_eV": -7.02, "lower_mark_eV": -7.1, "upper_mark_eV": -6.9}, "Te 5s": {"electrons_per_atom": 1.8, "centre_eV": -10.75, "lower_mark_eV": -11.4, "upper_mark_eV": -8.2}, "Te 5p": {"electrons_per_atom": 4.8, "centre_eV": -2.07, "lower_mark_eV": -4.1, "upper_mark_eV": -0.8}}, "shares_within_0.3_eV_of_the_valence_band_top_percent": {"Te 5p": 94, "Lu 5d": 2, "Zn 3d": 1, "the rest": 2}, "shares_within_0.3_eV_of_the_conduction_band_bottom_percent": {"Lu 5d": 53, "Te 5p": 9, "Te 5s": 1, "the rest": 36}, "shares_of_the_highest_filled_state_percent": {"Te 5p": 97, "Zn 3d": 1, "the rest": 1}, "shares_of_the_lowest_empty_state_percent": {"Lu 5d": 48, "Te 5p": 8, "Te 5s": 2, "the rest": 43}}, "structure": {"cell": {"a": 4.332, "b": 17.098, "c": 11.487}, "sites": [["Fr", "4c", 0, 0.2555, 0.25], ["Lu", "4a", 0, 0, 0], ["Zn", "4c", 0, 0.54, 0.25], ["Te", "4c", 0, 0.9438, 0.25], ["Te", "8f", 0, 0.3813, 0.5534]], "relaxed_in": "r²SCAN+rVV10", "starting_structure": "a guess, made by putting other elements into another crystal's structure, with its cell estimated from like compounds, by learned potentials and a fit to DFT's volumes"}, "ground_state": {"method": "r²SCAN+rVV10", "program": "our DFT code", "energy_above_hull_meV_per_atom": 0, "magnetic_order": "none"}, "notes_on_the_results": {"notes": ["Part of Lu 5d lies far down, among the s bands, which pull its lower mark down to −10.5 eV, and can pull its centre too, which comes out at −3.24 eV, so neither is given as a value."]}, "run_times": {"this_property": ["Our DFT code, r²SCAN+rVV10 single point with density of states (12 atoms, 108 k-points, 845-point k-mesh for the density of states): 2.0 min on 16 vCPUs (Intel Xeon)."]}}